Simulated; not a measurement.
{"formula": "NpI2Cl5", "space_group": "P-1", "property": "band gap", "method": {"name": "HSE06, without phonons or spin–orbit coupling", "program": "dft", "known_error": "We have no test on such magnets, and in our tests on four magnetic dioxides of actinides HSE06 missed the measured gap by 0.3 eV on average."}, "notes": ["The least direct gap is taken within one spin.", "Spin–orbit coupling, which is left out, splits a partly filled f shell, and may change this gap markedly.", "Coordinates of k are in the reciprocal axes of the conventional cell.", "The remaining notes are on the crystal's structure and ground state.", "A partly filled 5f shell has several states in r²SCAN, and a calculation can end in one that is up to 0.1 eV per atom above the lowest, with another gap and another ranking of the magnetic orders. An order of the 5f electrons can distort a crystal far more here than it really does: in our tests it strained a cubic one by 3.5%.", "The ground state's moments on neptunium are the spins alone, without the orbital moments that spin–orbit coupling brings. The real moments on neptunium, and their order, may be quite different, or they may vanish.", "r²SCAN puts the filled 5f levels of neptunium too high and the empty ones too low, so the real gap may be much wider than r²SCAN's, as it was by 1.5 to 2 eV in our tests of three dioxides.", "r²SCAN+rVV10 can choose the wrong magnetic order, or give one to a crystal that really has none."], "caution": "The crystal's structure or ground state is in some doubt; see the notes after the results.", "values": {"band_gap_eV": 0.8, "gap_type": "indirect", "valence_top_at": "zone-boundary point k = (0, 0.5, 0)", "conduction_bottom_at": "zone-boundary point k = (0, 0, 0.5)", "least_direct_gap_eV": 0.86, "least_direct_gap_at": "zone-boundary point k = (0, 0, 0.5)", "band_gap_with_spin_orbit_eV": null}, "structure": {"cell": {"a": 7.676, "b": 8.597, "c": 9.069, "alpha": 92.26, "beta": 108.33, "gamma": 106.9}, "sites": [["Np", "1a", 0, 0, 0], ["Np", "1f", 0.5, 0, 0.5], ["I", "2i", 0.0972, 0.4157, 0.6361], ["I", "2i", 0.3927, 0.6412, 0.8596], ["Cl", "2i", 0.0833, 0.2604, 0.1804], ["Cl", "2i", 0.1772, 0.8921, 0.5564], ["Cl", "2i", 0.2403, 0.1614, 0.8648], ["Cl", "2i", 0.3036, 0.9236, 0.1864], ["Cl", "2i", 0.4911, 0.2904, 0.5263]], "relaxed_in": "r²SCAN+rVV10", "starting_structure": "a calculated one from the Alexandria database"}, "ground_state": {"method": "r²SCAN+rVV10", "program": "dft", "energy_above_hull_meV_per_atom": 65, "band_gap_eV": 0.11, "band_gap_with_spin_orbit_eV": 0.1, "magnetic_order": "ferrimagnetic"}, "notes_on_the_results": {"notes": ["Both edges belong to the spin of the negative moments.", "HSE06 with spin–orbit coupling isn't set up here for magnets. The change that the coupling makes in r²SCAN+rVV10 would leave a gap of 0.79 eV, but what it does to this partly filled shell there needn't hold in HSE06.", "The remaining notes are on the crystal's structure and ground state.", "The crystal's relaxation began in space group C2/m with 8 atoms in the primitive cell, and didn't keep that symmetry.", "Its opposed Np moments are equal, as in an antiferromagnet, and it counts as ferrimagnetic only because no symmetry relates their sites.", "Against the structure on which the magnetic orders were first compared, the lowest one's relaxation strains the crystal by up to 13.5% and shifts atoms by up to 1.48 Å."]}, "run_times": {"this_property": ["HSE06 single point with band energies, 3 runs (16 atoms, 18 k-points, spin-polarised): from 7.2 min (bands at 7 k-points) to 14 min (bands at 8 k-points) on 32 vCPUs (Intel Xeon), summing to 31 min.", "PBEsol+U single point, with its SCF unconverged (16 atoms, 8 k-points, spin-polarised): 2.5 min on 4 vCPUs (Intel Xeon).", "PBEsol+U single point, 2 runs (16 atoms, 8 k-points, spin-polarised): 42 s to 6.2 min each on 4 vCPUs (Intel Xeon).", "PBEsol+U search for the lowest filling of the orbitals (16 atoms, 8 k-points, spin-polarised, light settings): 7.7 min on 4 vCPUs (Intel Xeon).", "Together these used 18 vCPU-hours."]}}